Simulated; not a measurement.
{"formula": "C12H12CdCl2N2O2", "space_group": "P-1", "property": "point defect", "of": {"defect": "Cd vacancy"}, "method": {"name": "HSE06 supercell at one k-point, with the atoms held where r²SCAN+rVV10 left them after a search in PBEsol, and corrected for its size", "program": "VASP 6.6.1, with our DFT code for the band gap and the permittivities, and pydefect 0.10.1 for the correction"}, "notes": ["Charges from +2 to −2 were calculated, in a supercell of 124 atoms whose images lie 10.4 Å apart. There, at one mean-value k-point, away from Γ, VASP relaxed 16 defect structures with PBEsol, and then, with r²SCAN+rVV10, the best at each charge that the defect held. A relaxation stops, often at its first step in the second functional, once it is predicted to gain under 4 meV more in the first or 8 meV in the second, and that gain is counted. One that runs out of steps may have up to 50 meV left. The size correction (after Kumagai and Oba) uses a static permittivity of 3.9 to 5.6 by axis.", "Only the nearest neighbours are listed, so longer bonds may be left out.", "The remaining notes are on the crystal's structure and ground state.", "The gap in r²SCAN+rVV10 is typically 20 to 30% too narrow, by our tests."], "caution": "Some of these results are doubtful; see the notes after them.", "values": {"host_band_gap_eV": 3.65, "stable_charges": [2, 0, -2], "further_charges_may_be_stable": true, "transition_levels": [{"charges": "+2/0", "above_valence_band_eV": 1.02, "below_conduction_band_eV": 2.62}, {"charges": "0/-2", "above_valence_band_eV": 2.25, "below_conduction_band_eV": 1.39}]}, "structure": {"cell": {"a": 3.853, "b": 7.893, "c": 9.94, "alpha": 84.09, "beta": 82.65, "gamma": 83.68}, "sites": [["N", "2i", 0.0152, 0.2154, 0.8044], ["H", "2i", 0.0288, 0.6018, 0.0533], ["H", "2i", 0.0793, 0.9075, 0.6972], ["H", "2i", 0.1955, 0.5969, 0.766], ["H", "2i", 0.184, 0.41, 0.3173], ["H", "2i", 0.4068, 0.6062, 0.1332], ["H", "2i", 0.3437, 0.7023, 0.5309], ["Cd", "1a", 0, 0, 0], ["C", "2i", 0.0201, 0.5129, 0.7345], ["C", "2i", 0.1206, 0.6152, 0.1507], ["C", "2i", 0.1922, 0.2409, 0.6866], ["C", "2i", 0.2687, 0.9464, 0.6127], ["C", "2i", 0.3564, 0.1147, 0.5943], ["C", "2i", 0.4128, 0.8327, 0.519], ["O", "2i", 0.2223, 0.4048, 0.6365], ["Cl", "2i", 0.4186, 0.178, 0.1001]], "relaxed_in": "r²SCAN+rVV10", "starting_structure": "a measured one from the Crystallography Open Database"}, "ground_state": {"method": "r²SCAN+rVV10", "program": "our DFT code", "energy_above_hull_meV_per_atom": 215, "magnetic_order": "none"}, "notes_on_the_results": {"notes": ["VASP then ran HSE06 on five of the defect's structures and on the perfect cell, with the atoms held. Those are the states that were stable in r²SCAN or might become so, and the hybrid hasn't tested any other charge. The valence-band top is the perfect cell's highest level, moved by r²SCAN's step from its k-point to the true top, and the gap of 3.6 eV is HSE06's by our DFT code.", "As the Fermi level rises through the gap, the defect's charge goes from +2 to 0, then −2. (+2/0) lies 1.02 eV above the valence-band top and 2.62 eV below the conduction-band bottom. It takes more than one electron at once, but there the charge +1 lies 0.08 eV higher, so near that a negative U isn't shown. (0/−2) lies 2.25 eV above the valence-band top and 1.39 eV below the conduction-band bottom. It takes more than one electron at once (negative U), and there the charge −1 lies 0.19 eV higher.", "Counting from the valence-band top, the study from r²SCAN+rVV10's energies, in the same gap, has (+2/+1) at 0.87 eV; (+1/0) at 1.06 eV; (0/−2) at 2.22 eV.", "At a charge of 0, one H atom nearby moves 3.2 Å, into the empty site, and then has 1 Cl at 1.36 Å. At a charge of −2, its 2 nearest N (at first 2.45 Å away) move about 0.25 Å outwards, and its 4 nearest Cl (at first 2.60 to 2.65 Å away) move about 0.25 Å outwards. At a charge of +2, one H atom nearby moves 3.2 Å, into the empty site, and then has 1 Cl at 1.37 Å, while one other H atom moves 3.2 Å, and 4 atoms have between them formed 2 Cl–H bonds of 1.37 Å.", "The study in r²SCAN has these doubts, which the hybrid hasn't tested. Two or more of the vacancy's holes can bond the anions around it in many ways, and the search began from few of those. In our tests on cations' vacancies a wider one lowered some states by over 1 eV, and changed the stable charges of 25 of 38, mostly by adding a positive one low in the gap. So at the charges that hold that many holes the energy may be too high, and a stable charge or a level may be missing or wrong.", "HSE06 often makes so wide a gap too narrow, by a few tenths of an eV or, in the widest, by over 2 eV, so levels may lie further from one edge or both than is given, and one just inside the true gap may be missed."], "on_the_method": {"known_error": "This sort of defect wasn't checked systematically, but donors' levels deeper than 0.1 eV were 0.3 eV from measured ones on average, and anion vacancies' 0.5 eV."}}, "run_times": {"this_property": ["Our DFT code, r²SCAN single point, 2 runs (31 atoms): 6 s (36 k-points) and 13 s (144 k-points) on 16 vCPUs (AMD EPYC).", "Our DFT code, r²SCAN single point with band energies, 3 runs (31 atoms, 36 k-points): from 7 s (bands at 15 k-points) to 15 s (bands at 129 k-points) on 16 vCPUs (AMD EPYC), summing to 31 s.", "Our DFT code, HSE06 single point with band energies (31 atoms, 36 k-points, bands at 2 k-points): 2.0 min on 16 vCPUs (AMD EPYC).", "Our DFT code, r²SCAN single point with band energies (31 atoms, 64 k-points, bands at 4 k-points): 9 s on 16 vCPUs (AMD EPYC).", "Our DFT code, r²SCAN DFPT Γ-point phonons, permittivity and Born charges with their ground state (31 atoms, 36 k-points, further k-points of its own for the field's response): 54 s on 16 vCPUs (AMD EPYC).", "pydefect, finite-size charge corrections, 22 runs: 2 to 3 s each on 4 vCPUs (AMD EPYC), summing to 57 s.", "Its runs, timed or not, include those on the perfect crystal, and the semilocal search for the defect's structures."]}}